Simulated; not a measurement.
{"formula": "TiPN3", "space_group": "C2/c", "property": "spin–orbit splittings at the band edges", "method": {"name": "r²SCAN with spin–orbit coupling", "program": "dft", "known_error": "In our tests on 11 semiconductors with no atom heavier than tellurium, r²SCAN's split-off energies were typically 5% under the measured ones (in Carrier and Wei, arXiv:cond-mat/0403409), while its gaps are usually too narrow, and its spin splittings have had only one test against measurement (Sakano et al., arXiv:1205.3005)."}, "notes": ["The bands, and so the gap, were made self-consistent with spin–orbit coupling, with no atom moved.", "The crystal has an inversion, which with time reversal keeps every level twofold, so no band's spins are split.", "Coordinates of k are in the reciprocal axes of the conventional cell."], "caution": "The crystal's structure or ground state is in some doubt; see the notes after the results.", "values": {"r²SCAN_gap_without_the_coupling_eV": 0.86, "r²SCAN_gap_with_the_coupling_eV": 0.86, "valence_top_at": "zone-boundary point k = (1, 0, 0)", "conduction_bottom_at": "zone-boundary point k = (0.5, 0.5, −0.5)", "valence_spin_splitting_meV": 0, "valence_spin_splitting_coefficient_α_eV_Å": 0, "conduction_spin_splitting_meV": 0, "conduction_spin_splitting_coefficient_α_eV_Å": 0}, "structure": {"cell": {"a": 9.349, "b": 8.65, "c": 4.965, "beta": 101.72}, "sites": [["Ti", "4e", 0, 0.104, 0.25], ["Ti", "4e", 0, 0.7156, 0.25], ["P", "8f", 0.2004, 0.413, 0.2936], ["N", "8f", 0.12, 0.0953, 0.6386], ["N", "8f", 0.1197, 0.2656, 0.1309], ["N", "8f", 0.1455, 0.4355, 0.5913]], "relaxed_in": "r²SCAN", "starting_structure": "a calculated one from the Materials Project"}, "ground_state": {"method": "r²SCAN", "program": "dft", "energy_above_hull_meV_per_atom": 76, "magnetic_order": "none"}, "notes_on_the_results": {"notes": ["Without the coupling, neither edge is a threefold level that lies clear of the other bands, so no split-off energy is given.", "The remaining notes are on the crystal's structure and ground state.", "Started from a learned potential's guess instead, DFT relaxes the crystal into another form, with space group C2/c and 10.47 Å³ per atom, which is 76 meV per atom lower.", "The crystal lies 76 meV per atom above another structure of this formula, one from our own calculations in space group C2/c too but with its atoms arranged differently.", "At its size, the gap in r²SCAN is typically 20 to 40% too narrow, by our tests, and can be under half the real one."]}, "run_times": {"this_property": ["r²SCAN+SOC single point with band energies (20 atoms, 75 k-points, with a search for the band edges over many further k-points): 21 s on 16 vCPUs (AMD EPYC)."]}}